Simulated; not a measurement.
{"formula": "BiTaO4", "space_group": "Pnna", "property": "the electronic and static permittivities, Born charges and optical vibrations at Γ", "method": {"name": "the dielectric response, starting from the crystal as relaxed in HSE06+D3", "program": "our DFT code", "run_in": "HSE06+D3", "by_quantity": ["birefringence: HSE06+D3, of the electrons alone, at long wavelengths; in size", "refractive index: HSE06+D3, of the electrons alone, at long wavelengths"], "in_general": "Perturbation theory gives the electronic permittivity and, except in most magnets, the Born charges. Where it can't take the ground state's functional, another stands in. Harmonic vibrations give the ions' part. Against measurements, r²SCAN's electronic permittivity was typically 5% off (HSE06's 2%), at worst 31% high or 66% low, and the top frequency 3%. Across 120 crystals, r²SCAN's static permittivity was typically 4% off below 20, and 21% above. Our DFT code gives the electrons' response and force constants. A repeat uses VASP. Our own scripts take slopes where runs give only forces or Berry phases, impose symmetry and sum rules, find the modes, and apply Gonze and Lee's formulas.", "caveats": ["Our DFT code calculated the response to a field and the vibrations at Γ by perturbation theory in HSE06+D3, for the relaxed crystal. The force constants come from a coarser k-mesh than usual, and are corrected by the change that r²SCAN shows between the two. The field's k-mesh was a little too coarse. So the response is corrected by two thirds of the change that r²SCAN shows from that mesh to a converged one, since HSE06's electronic permittivity changed by about that share in our tests."]}, "structure": {"cell": {"a": 5.605, "b": 11.677, "c": 4.933}, "sites": [["Bi", "4c", 0.25, 0, 0.2248], ["Ta", "4d", 0.6371, 0.25, 0.25], ["O", "8e", 0.0844, 0.0977, 0.9151], ["O", "8e", 0.1412, 0.6939, 0.006]], "relaxed_in": "HSE06+D3", "starting_structure": "a measured one from the Crystallography Open Database"}, "values": {"electronic_permittivity": 5.05, "static_permittivity": 54.6, "refractive_index": 2.247, "birefringence": 0.065, "lowest_optical_vibration_at_Γ_in_cm⁻¹": 24, "highest_vibration_at_Γ_without_the_longitudinal_shift_in_cm⁻¹": 931, "highest_vibration_at_Γ_with_the_longitudinal_shift_in_cm⁻¹": 931}, "notes_on_the_results": {"notes": ["Our DFT code calculated the response to a field and the vibrations at Γ by perturbation theory in HSE06+D3, for the relaxed crystal. The force constants come from a coarser k-mesh than usual, and are corrected by the change that r²SCAN shows between the two. The field's k-mesh was a little too coarse. So the response is corrected by two thirds of the change that r²SCAN shows from that mesh to a converged one, since HSE06's electronic permittivity changed by about that share in our tests. Uncorrected, its mean is 4.92.", "Electronic permittivity ε∞, with the ions held: 5.05 along a, 5.20 along b and 4.90 along c, with a mean of 5.05. Well below the gap and above the vibrations, the mean gives a refractive index of 2.247, and the birefringence is 0.065.", "Born charges in e, as means over directions: Bi +4.44 (principal values +3.96, +4.19 and +5.17), Ta +7.47, O1 −2.89 (principal values −4.64, −2.91 and −1.11), O2 −3.07 (principal values −5.46, −2.37 and −1.39).", "Static permittivity, with the ions free and the cell held: 28.6 along a, 105 along b and 29.7 along c, with a mean of 54.6. Of the 49.5 that the ions add to the mean, 14.1 comes from the vibration at 105 cm⁻¹ (kinetic energy 50% O, 31% Bi and 19% Ta) and 12.6 from that at 24 cm⁻¹ (64% Bi and 35% O). The polar vibrations' mean frequency, weighted by what each adds and taken over inverse squares, is 45 cm⁻¹.", "Optical vibrations at Γ, without the longitudinal shift, run from 24 to 931 cm⁻¹, and number 69. The lowest one's kinetic energy is 64% Bi and 35% O, and the highest one's 100% O. With the field that a long polar wave brings, the polar vibrations reach 794 cm⁻¹ at most, so the highest frequency is still the 931 of one that isn't polar."]}, "run_times": {"this_calculation": ["Our DFT code, HSE06+D3 DFPT Γ-point phonons with their ground state (24 atoms, 18 k-points): 29 min on 16 vCPUs (Intel Xeon).", "Our DFT code, r²SCAN DFPT Γ-point phonons with their ground state, 2 runs (24 atoms): 5.7 min (36 k-points) and 6.6 min (18 k-points) on 16 vCPUs (Intel Xeon).", "Our DFT code, HSE06 single point (24 atoms, 8 k-points): 38 s on 16 vCPUs (Intel Xeon).", "Our DFT code, HSE06 DFPT permittivity and Born charges with their ground state (24 atoms, 8 k-points): 7.4 min on 16 vCPUs (Intel Xeon).", "Our DFT code, r²SCAN DFPT permittivity and Born charges with their ground state (24 atoms, 8 k-points): 2.7 min on 4 vCPUs (Intel Xeon).", "Our DFT code, r²SCAN DFPT permittivity and Born charges with their ground state (24 atoms, 36 k-points, 144-point k-mesh for the field's response in a reduced basis): 4.2 min on 16 vCPUs (AMD EPYC).", "Together these used 15 vCPU-hours."]}}